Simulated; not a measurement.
{"formula": "NbNiRhIn", "space_group": "F-43m", "property": "orbital make-up of the electronic states", "method": {"name": "r²SCAN, with Löwdin's projections of the states", "program": "our DFT code", "known_error": "In our tests on 61 crystals, our DFT code and VASP agreed within 0.05 eV on a centre and 1 point on a share nine times in ten, but another choice of orbitals often changes a share by 10 to 60% of itself, and typically moves a centre by 0.1 eV, or by 0.3 for an early metal's d and 0.7 for a metal's p."}, "notes": ["Our DFT code projects the states on free atoms' orbitals, made orthogonal by Löwdin's method, and our own script averages over energy, so counts and shares are approximate.", "A shell's centre is the mean energy of the middle 80% of its filled states, over all its element's atoms, and its marks are the means around their 10% and 90% points. Its count includes its share of the bonds, so a formally empty shell has one too.", "Energies are from the Fermi level, and states are counted down to −12 eV, or −17 for Nb 4d, In 5s and In 5p. A shell may have gaps between its marks, so its centre is a mean and needn't be a level. Weight in a distant band can pull a mark far out, and the centre too.", "Densities of states are of both spins, and are converged to about 5%, except beside narrow peaks and in dips. Those at the Fermi level are averaged over about 0.1 eV, so beside a steep edge they take in its tail.", "The rest of the states lies in shells that aren't named, such as most elements' outer s, or in no orbital, as between the atoms. Most metals' empty p shells aren't projected on, so their neighbours' counts and shares take in part of that weight.", "These states are calculated without spin–orbit coupling, which would split In 5p.", "The remaining notes are on the crystal's structure and ground state.", "r²SCAN can give a metal moments that are too large, or that the real one lacks, and can choose the wrong order."], "values": {"filled_shells": {"Nb 4d": {"electrons_per_atom": 4.2, "centre_eV": -2.92, "lower_mark_eV": -5.5, "upper_mark_eV": -0.5}, "Ni 3d": {"electrons_per_atom": 8.8, "centre_eV": -2.09, "lower_mark_eV": -3.5, "upper_mark_eV": -0.7}, "Rh 4d": {"electrons_per_atom": 8.3, "centre_eV": -3.11, "lower_mark_eV": -4.7, "upper_mark_eV": -1.3}, "In 5s": {"electrons_per_atom": 1.1, "centre_eV": -7.1, "lower_mark_eV": -8.5, "upper_mark_eV": -3.0}, "In 5p": {"electrons_per_atom": 2.4, "centre_eV": -3.62, "lower_mark_eV": -5.8, "upper_mark_eV": -1.0}}, "states_at_the_fermi_level_per_eV_per_atom": 0.78, "mean_states_per_eV_per_atom_in_ranges_from_the_fermi_level": {"−1.5 to 0 eV": 0.69, "−0.3 to 0 eV": 1.02, "0 to 0.3 eV": 0.66, "0 to 1.5 eV": 0.87}, "shares_at_the_fermi_level_percent": {"Ni 3d": 41, "Nb 4d": 25, "Rh 4d": 21, "In 5p": 7, "In 5s": 1, "the rest": 5}, "states_at_the_fermi_level_per_eV_per_atom_of_its_element": {"Nb 4d": 0.77, "Ni 3d": 1.27, "Rh 4d": 0.66, "In 5s": 0.017, "In 5p": 0.23}}, "structure": {"cell": {"a": 6.282}, "sites": [["Nb", "4a", 0, 0, 0], ["Ni", "4c", 0.25, 0.25, 0.25], ["Rh", "4d", 0.75, 0.75, 0.75], ["In", "4b", 0.5, 0.5, 0.5]], "relaxed_in": "r²SCAN", "starting_structure": "a calculated one from the Open Quantum Materials Database"}, "ground_state": {"method": "r²SCAN", "program": "our DFT code", "energy_above_hull_meV_per_atom": 96, "magnetic_order": "ferromagnetic"}, "notes_on_the_results": {"notes": ["Within 1.5 eV of the Fermi level the density of states, per eV and atom and averaged over about 0.1 eV, is highest (1.43) at the lower end of that range. Within 1.5 eV of the Fermi level it is lowest (0.35) at −1.15 eV."]}, "run_times": {"this_property": ["Our DFT code, r²SCAN single point with density of states (4 atoms, 10×10×10 k-mesh, 18×18×18 k-mesh for the density of states, spin-polarised): 50 s on 4 vCPUs (AMD EPYC)."]}}